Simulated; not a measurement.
{"step": "CHNH2* → NH2* + CH*", "face": "Mo(111)", "about": "Part of a network of reactions for the thermal atomic layer deposition of Mo on itself. The slab was cut from the crystal at rev-vdW-DF2's lattice (a = 3.149 Å), and is 9.7 Å thick, with its lowest 50% of atoms held. In rev-vdW-DF2 its surface energy is 8% above that of the lowest face that was tried, (110). In rev-vdW-DF2's tests of this slab with Cl, CO and an adatom, a finer k-mesh than the energies' moved an energy of adsorption by up to 0.03 eV (1.5%), a wider cell (where the site was the same) by 0.010 eV (0.6%), and more held layers by 0.06 eV (3.7%), where the percentages are of those energies' mean size.", "method": "Plane-wave PAW DFT in our DFT code. rev-vdW-DF2 made the structures and vibrations, from starts that learned potentials proposed, and r²SCAN+rVV10, optB88-vdW and RPBE are single points on those structures. optB88-vdW is close kin to rev-vdW-DF2, so their agreement shows little, and RPBE has no dispersion, so it binds large fragments too weakly. A star marks what is adsorbed. Each fragment is alone in its cell on a clean face, where a film that grows is crowded and rough. Energies are electronic, with no zero-point energy unless they say so. The slab is Mo84, with its lowest 42 atoms held, in a cell of 1.20 nm² by 25 Å, with a dipole correction. Its k-mesh is 2×2 shifted for structures and 3×3 shifted for energies, which are extrapolated from a Gaussian smearing of 0.2 eV. Each energy had a search for lower electronic states. rev-vdW-DF2's also tested for a magnet, and the other methods have spin only where it found one. Wavenumbers are with the slab held still, so by the reduced mass the stretch of a bond to one of its atoms is too low, by up to about half where that atom is much the lighter. Reactants and products are each at their lowest found, and apart, from runs that aren't among those timed here. Atoms count as bonded within 1.22 times the sum of their covalent radii plus 0.1 Å, and hollows of different stacking aren't told apart.", "search": "The learned potential PET-MAD began 18 scans and 40 guesses with the bonds half made, and refined the lowest, which it also tried at 24 other places. Another learned potential climbed from 32 copies of the lowest tops. DFT tried 2 of the lowest paths, and a lower one may exist. Moves between sites and conformers are taken to be faster than the step. One calculator jumped between all these structures, which is the likely cause of any warning on its trajectory's energy.", "known_errors": ["Against 15 barriers of small molecules on Ru, Rh, Ir and NiAl, derived from measurements (three are those of functionals that match molecular beams, one of them RPBE), the mean absolute error was 0.41 eV (46% of the mean size) in rev-vdW-DF2, 0.50 (55%) in r²SCAN+rVV10, 0.35 (39%) in optB88-vdW and 0.16 (18%) in RPBE. On average rev-vdW-DF2 put the 7 from the gas 0.56 eV (77%) too low, the 5 splittings on the surface 0.29 eV (31%) too low and the 3 recombinations 0.28 eV (22%) too high. In rev-vdW-DF2, 29 differences between them of over 0.2 eV (0.87 on average) were 58% off, and 86% had the right sign. So rev-vdW-DF2 missed our pass mark (0.2 eV and 25%, with differences under 50% off and 85% right in sign). RPBE met it. Trends between faces are barely tested. No measured case had a halogen, a precursor or a large ligand, or was on Mo or a silicide.", "A random 162 steps were searched again on PET-MAD alone, about three times as hard and from another seed. In rev-vdW-DF2 its top was over 0.1 eV lower (about 14% of a typical barrier) in 24, and that much higher in 11. Only 10 of the lower ones were converged saddles that lead to the products, and those were at most 0.5 eV lower.", "As a test of the program alone, VASP made r²SCAN+rVV10 single points on the same structures for 1099 steps of smaller fragments without spin. Its barriers differed from our DFT code's by a mean 0.004 eV (0.6% of their mean size), and by at most 0.03."], "outcome": "The top is a saddle that was converged on DFT's forces, with a negative curvature along its mode. DFT relaxations from its two sides gave the structures before and after it. Those could stop at 0.05 eV/Å, so either may be a shelf and no true minimum.", "top_above_the_reactants_eV": {"rev-vdW-DF2": 0.48, "r²SCAN+rVV10": 0.46, "optB88-vdW": 0.47, "RPBE": 0.55, "range": "0.09 eV, 18% of their mean size (0.02 eV without RPBE)"}, "reaction_energy_eV": {"rev-vdW-DF2": -1.27, "r²SCAN+rVV10": -1.41, "optB88-vdW": -1.24, "RPBE": -1.16, "range": "0.25 eV, 20% of their mean size (0.17 eV without RPBE)", "signs": "agree"}, "rates": {"about": "By transition-state theory, at kT/h over the highest in free energy of the top and the two sides, with no tunnelling, diffusion or count of equivalent paths. Where two fragments meet, a constant is per site, and is to be multiplied by both coverages. The adsorbate's atoms vibrate harmonically on a rigid slab, with imaginary modes and those under 50 cm⁻¹ raised to that, which understates the entropy of what is loosely bound.", "°C": [200, 300, 400], "forward": {"rev-vdW-DF2_zero_point_change_to_the_top_eV": -0.08, "rev-vdW-DF2_prefactor_over_the_top_at_300_°C_per_s": "9.8e+12", "log10_rate_constant_per_s": {"rev-vdW-DF2": [8.7, 9.5, 10.1], "r²SCAN+rVV10": [8.9, 9.7, 10.2], "optB88-vdW": [8.7, 9.5, 10.1], "RPBE": [8.0, 8.9, 9.6], "range": [0.9, 0.8, 0.6], "range_without_RPBE": [0.2, 0.2, 0.1]}}, "backward": {"rev-vdW-DF2_zero_point_change_to_the_top_eV": 0.01, "rev-vdW-DF2_prefactor_over_the_top_at_300_°C_per_s": "5.5e+12", "log10_rate_constant_per_s": {"rev-vdW-DF2": [-6.0, -2.7, -0.4], "r²SCAN+rVV10": [-7.3, -3.8, -1.3], "optB88-vdW": [-5.7, -2.4, -0.2], "RPBE": [-5.5, -2.3, -0.1], "range": [1.8, 1.5, 1.2], "range_without_RPBE": [1.6, 1.4, 1.1]}}}, "in_rev-vdW-DF2": {"apart": {"CHNH2*": "C to 3 Mo; N to 1 Mo", "CH*": "C to 4 Mo", "NH2*": "N to 2 Mo"}, "along_the_path": {"before": {"eV_against_the_top_on_the_structures_mesh": -0.45, "parting_C1–N3_Å": 1.51, "bonded": "C to 2 Mo; N to 1 Mo"}, "top": {"eV_against_the_top_on_the_structures_mesh": 0.0, "parting_C1–N3_Å": 1.96, "bonded": "C to 3 Mo; N to 2 Mo"}, "after": {"eV_against_the_top_on_the_structures_mesh": -1.59, "parting_C1–N3_Å": 2.97, "bonded": "C to 4 Mo; N to 2 Mo"}}, "at_the_top": {"bonds_to_the_slab_Å": {"C1–Mo(s)": [2.03, 2.24, 2.6], "N3–Mo(s)": [2.22, 2.41]}, "own_bonds_Å": {"C1–H2": 1.1, "N3–H4": 1.02, "N3–H5": 1.03}, "bader_charge_e": -0.96, "bader_charges_e": {"C1": -0.69, "H2": 0.05, "N3": -1.05, "H4": 0.37, "H5": 0.36}, "work_function_eV": {"clean": 4.27, "with_it": 3.89}, "d_band_centre_of_the_bonded_atoms_when_clean_eV": -0.12, "largest_move_of_a_slab_atom_Å": 0.11, "wavenumbers_cm-1": "442i 140 201 269 360 507 561 574 770 820 899 1461 2986 3320 3430", "structure_Å": "C1 0.00 0.00 1.06; H2 0.54 0.26 1.99; N3 -1.85 0.44 1.55; H4 -2.07 -0.41 2.09; H5 -1.70 1.23 2.19; Mo(s) -0.95 0.40 -0.68; Mo(s) 0.81 2.25 0.04; Mo(s) -0.01 -2.01 0.07; Mo(s) -3.44 0.84 0.06"}}, "run_times": ["a search for a fragment's poses with the learned potential PET-MAD (89 atoms): 128 s on 16 vCPUs (AMD EPYC).", "a search for a step's saddles with the learned potential PET-MAD (89 atoms): 412 s on 16 vCPUs (Intel Xeon).", "rev-vdW-DF2 search for a saddle and its ends in our DFT code, with the learned potential PET-MAD choosing the steps (89 atoms): 776 s on 16 vCPUs (AMD EPYC).", "rev-vdW-DF2 relaxation of a slab in our DFT code (84 atoms): 71 s on 16 vCPUs (Intel Xeon).", "rev-vdW-DF2 single point on a slab in our DFT code, with a search for lower electronic states, 3 runs (84 to 89 atoms): 55 to 929 s each on 16 vCPUs (AMD EPYC, Intel Xeon).", "r²SCAN+rVV10 single point on a slab in our DFT code, with a search for lower electronic states, 2 runs (84 to 89 atoms): 183 to 256 s each on 16 vCPUs (AMD EPYC, Intel Xeon).", "optB88-vdW single point on a slab in our DFT code, with a search for lower electronic states, 2 runs (84 to 89 atoms): 81 to 172 s each on 16 vCPUs (Intel Xeon).", "RPBE single point on a slab in our DFT code, with a search for lower electronic states, 2 runs (84 to 89 atoms): 61 to 168 s each on 16 vCPUs (AMD EPYC, Intel Xeon).", "searches for saddles and their ends with a learned potential, and not DFT (89 atoms): 14 s on one shared H100.", "rev-vdW-DF2 force constants of an adsorbate by finite differences in our DFT code (89 atoms): 525 s on 16 vCPUs (AMD EPYC)."]}